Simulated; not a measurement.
{"formula": "TlCuS2", "space_group": "I-42d", "property": "plasma frequency and Fermi velocity", "method": {"name": "r²SCAN", "program": "The DFT code and BoltzTraP2 26.3.1", "known_error": "In our tests on 28 metals, its plasma frequencies missed the measured ones by 13% in the median and were mostly too high, most of all in the magnets Fe and FeSn, at 1.7 and 2.6 times the measured."}, "notes": ["The remaining notes are on the crystal's structure and ground state.", "r²SCAN puts Cu's and Ag's filled d levels too high, so such a compound's gap is typically 0.6 to 1.1 eV too narrow, and can close."], "caution": "Some of these results are doubtful; see the notes after them.", "structure": {"cell": {"a": 5.626, "c": 11.261}, "sites": [["Tl", "4a", 0, 0, 0], ["Cu", "4b", 0, 0, 0.5], ["S", "8d", 0.2966, 0.25, 0.125]], "relaxed_in": "r²SCAN", "starting_structure": "a measured one from the Crystallography Open Database"}, "values": {"plasma_frequency_eV": null, "rms_fermi_velocity_1e5_m_per_s": null, "resistivity_times_mean_free_path_1e-16_ohm_m2": null}, "ground_state": {"method": "r²SCAN", "program": "dft", "energy_above_hull_meV_per_atom": 1, "magnetic_order": "none"}, "notes_on_the_results": {"notes": ["BoltzTraP2 interpolated the bands from 5169 irreducible k-points. The sums over the Fermi surface are at 300 K, without spin–orbit coupling. The plasma frequency is Drude's, unscreened. All electrons are taken to have one mean free path λ, which isn't calculated. Correlations that make electrons heavier are left out. The figures below failed a check, so they are only a guide, and aren't given as values.", "The plasma frequency is 0.27 eV in the ab plane and 0.22 along c, with a root mean square of 0.25. The root-mean-square velocity is 2.13 × 10⁵ m/s. On their own k-mesh, these sums have 0.012 states per eV and atom at the Fermi level.", "The resistivity times λ is 1700 × 10⁻¹⁶ Ω m² in the ab plane and 2300 along c, with a harmonic mean of 1800. A product of over 999 isn't given as a value, since it is only rough, and the k-mesh's noise can make it far too low.", "With under 0.02 states per eV and atom at the Fermi level the sums are unsure, since the k-meshes may miss or misjudge such small pockets of carriers. The valence and conduction bands overlap by next to nothing, if at all, so the number of carriers depends strongly on the temperature."]}, "run_times": {"this_property": ["r²SCAN single point with band energies, 2 runs (8 atoms, 245 k-points): 15 s (bands at 46 k-points) and 23 s (bands at 114 k-points) on 4 vCPUs (AMD EPYC).", "r²SCAN single point with band energies, 12 runs (8 atoms, 245 k-points): from 15 s (bands at 278 k-points) to 77 s (bands at 1,723 k-points) on 16 vCPUs (AMD EPYC), summing to 6.7 min.", "BoltzTraP2, band interpolation and Boltzmann transport, 5 runs (8 atoms, 4 bands): from 2 s (46 irreducible k-points) to 26 s (1,881 irreducible k-points) on 4 vCPUs (AMD EPYC), summing to 38 s.", "BoltzTraP2, band interpolation and Boltzmann transport (8 atoms, 4 bands, 5,169 irreducible k-points): 2.2 min on 32 vCPUs (AMD EPYC).", "Together these used 3.1 vCPU-hours."]}}